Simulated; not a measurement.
{"formula": "SrCaSn2Te4", "space_group": "P2/m", "property": "phonon spectrum", "method": {"name": "harmonic phonons by finite displacements in r²SCAN+rVV10", "program": "The DFT code for the forces and phonopy 4.13 for the interpolation, with our own scripts for the force constants and sums", "known_error": "In our tests of r²SCAN on insulators without moments, the highest optical frequency at Γ, without any longitudinal shift, was typically 1.3% from the measured one (91 crystals) and the entropy at 298 K 1.2% (62), with nine in ten within about 6 and 4%, but one soft polar mode was 30% too low."}, "notes": ["The force constants are from frozen waves at 8 distinct wavevectors, on a superlattice that is at least 9 Å across.", "The LO–TO splitting is from Born charges and ε∞ found by perturbation theory with r²SCAN.", "The optical frequencies at Γ are without the shift of the longitudinal modes.", "On a superlattice under 10 Å across the displacements may be off by 5% or more, since it has few of the long waves on which they rest.", "The sums over the modes are given whether or not the crystal survives to each temperature, and leave out anharmonicity and thermal expansion.", "An instability between the calculated wavevectors could be missed, as could a weak one to a uniform strain.", "The Debye temperature is that of a Debye spectrum with the same mean frequency, and can lie far from the usual one, which rests on the sound waves.", "The dispersion's lines are in the reciprocal axes of the conventional cell, and run from Γ up to the wave that doubles the primitive cell. A point with * is interpolated, which is least sure for the lowest branches, and can make a real mode imaginary. At ζ = 0 the longitudinal modes have their shift for that direction. On a superlattice under 10 Å across, a low mode with * can be off by half or more, as one was in our test of HfVGe.", "Wavevectors q are in the reciprocal axes of the conventional cell.", "The values leave out spin–orbit coupling.", "The remaining notes are on the crystal's structure and ground state.", "The gap in r²SCAN+rVV10 is typically 20 to 30% too narrow, by our tests.", "With spin–orbit coupling a gap in r²SCAN+rVV10 is usually too narrow, so it needn't be nearer the real one than the gap without."], "values": {"has_imaginary_modes": false, "highest_frequency_cm-1": 192, "optical_frequencies_at_gamma_cm-1": [42, 44, 50, 51, 58, 64, 66, 85, 86, 100, 102, 104, 106, 113, 114, 122, 126, 130, 143, 165, 170], "highest_longitudinal_frequency_at_gamma_cm-1": 192, "frequencies_at_zone_boundary_cm-1": {"q = (1/2, 0, 1/2)": [33, 34, 36, 36, 45, 48, 52, 61, 70, 78, 87, 87, 95, 100, 111, 111, 113, 113, 122, 130, 134, 142, 161, 164], "q = (0, 0, 1/2)": [40, 41, 50, 52, 64, 64, 64, 66, 68, 70, 75, 79, 79, 85, 86, 90, 111, 127, 132, 138, 145, 145, 165, 191], "q = (1/2, 1/2, 1/2)": [41, 42, 42, 44, 50, 55, 57, 64, 67, 67, 84, 85, 98, 100, 103, 106, 111, 112, 126, 127, 132, 144, 165, 171], "q = (1/2, 0, 0)": [41, 47, 53, 53, 60, 64, 67, 67, 68, 68, 76, 79, 82, 86, 86, 97, 112, 120, 128, 137, 146, 155, 163, 182], "q = (0, 1/2, 0)": [42, 48, 52, 53, 57, 60, 60, 61, 68, 86, 86, 87, 90, 94, 99, 105, 109, 111, 126, 128, 138, 144, 154, 166], "q = (1/2, 1/2, 0)": [43, 50, 51, 55, 65, 68, 69, 70, 71, 78, 79, 82, 86, 86, 86, 90, 112, 113, 131, 133, 136, 148, 164, 169], "q = (0, 1/2, 1/2)": [44, 56, 60, 63, 64, 65, 66, 66, 75, 78, 81, 82, 84, 87, 89, 95, 100, 105, 132, 137, 142, 148, 162, 168]}, "dispersion_cm-1": {"(ζ, 0, 0)": {"ζ = 0": [0, 0, 0, 42, 44, 51, 53, 64, 66, 85, 85, 87, 100, 102, 104, 108, 114, 114, 122, 129, 143, 152, 165, 182], "ζ = 1/8*": [13, 14, 18, 43, 47, 52, 55, 65, 65, 83, 85, 85, 98, 99, 101, 109, 110, 116, 123, 130, 143, 153, 165, 182], "ζ = 1/4*": [27, 28, 36, 45, 54, 54, 59, 65, 66, 79, 80, 84, 94, 94, 96, 105, 111, 118, 125, 133, 144, 154, 164, 182], "ζ = 3/8*": [37, 41, 46, 53, 58, 59, 63, 66, 68, 74, 77, 82, 86, 89, 89, 100, 112, 120, 127, 136, 145, 154, 163, 182], "ζ = 1/2": [41, 47, 53, 53, 60, 64, 67, 67, 68, 68, 76, 79, 82, 86, 86, 97, 112, 120, 128, 137, 146, 155, 163, 182]}, "(0, ζ, 0)": {"ζ = 0": [0, 0, 0, 42, 44, 50, 58, 59, 66, 85, 87, 88, 100, 102, 104, 106, 113, 114, 126, 130, 131, 165, 170, 172], "ζ = 1/8*": [16, 24, 35, 47, 51, 53, 59, 63, 64, 83, 84, 88, 97, 101, 104, 105, 110, 112, 126, 130, 133, 162, 166, 171], "ζ = 1/4*": [31, 39, 49, 57, 60, 63, 65, 66, 75, 79, 79, 87, 88, 95, 101, 103, 106, 110, 127, 129, 137, 154, 159, 169], "ζ = 3/8*": [41, 43, 50, 56, 60, 61, 64, 65, 77, 83, 83, 88, 92, 92, 98, 98, 106, 112, 126, 128, 139, 146, 155, 167], "ζ = 1/2": [42, 48, 52, 53, 57, 60, 60, 61, 68, 86, 86, 87, 90, 94, 99, 105, 109, 111, 126, 128, 138, 144, 154, 166]}, "(0, 0, ζ)": {"ζ = 0": [0, 0, 0, 42, 44, 51, 51, 58, 64, 66, 85, 87, 100, 102, 104, 108, 114, 122, 126, 129, 142, 143, 168, 192], "ζ = 1/8*": [15, 15, 19, 43, 46, 51, 52, 59, 65, 68, 83, 85, 98, 100, 102, 109, 110, 123, 127, 131, 142, 143, 167, 192], "ζ = 1/4*": [28, 28, 38, 45, 50, 54, 55, 61, 65, 71, 80, 80, 94, 95, 97, 102, 111, 125, 129, 135, 143, 144, 166, 192], "ζ = 3/8*": [37, 37, 48, 51, 55, 59, 60, 66, 68, 72, 74, 79, 88, 88, 90, 93, 111, 127, 131, 137, 144, 145, 165, 191], "ζ = 1/2": [40, 41, 50, 52, 64, 64, 64, 66, 68, 70, 75, 79, 79, 85, 86, 90, 111, 127, 132, 138, 145, 145, 165, 191]}}, "density_of_states": {"bin_width_cm-1": 10, "percent_of_modes": [0, 0, 1, 2, 10, 11, 11, 8, 11, 10, 6, 4, 5, 8, 2, 3, 6, 1, 0, 0]}, "mean_frequency_cm-1": 93, "mean_frequency_by_element_cm-1": {"Sr": 111, "Ca": 147, "Sn": 71, "Te": 85}, "debye_temperature_of_the_mean_frequency_K": 177, "widest_gap_cm-1": 0, "zero_point_energy_meV_per_atom": 17.2, "vibrational_free_energy_meV_per_atom": {"50 K": 16, "100 K": 7, "200 K": -25, "298 K": -68, "600 K": -247, "1000 K": -544}, "vibrational_entropy_J_per_K_mol_atoms": {"50 K": 9.3, "100 K": 22.0, "200 K": 37.8, "298 K": 47.5, "600 K": 64.8, "1000 K": 77.5}, "isochoric_heat_capacity_J_per_K_mol_atoms": {"50 K": 14.6, "100 K": 21.3, "200 K": 23.9, "298 K": 24.5, "600 K": 24.8, "1000 K": 24.9}, "isochoric_specific_heat_at_298_K_J_per_g_K": 0.224, "mean_on_site_force_constant_N_per_m": {"Sr": 70, "Ca": 53, "Sn": 42, "Te": 60}, "rms_displacement_along_one_axis_at_298_K_Å": {"Sr": 0.109, "Ca": 0.117, "Sn": 0.137, "Te": 0.108}, "rms_displacement_along_one_axis_at_0_K_Å": {"Sr": 0.045, "Ca": 0.057, "Sn": 0.048, "Te": 0.042}, "rms_displacement_by_axis_at_298_K_Å": {"Sr": {"a": 0.11, "b": 0.104, "c": 0.113}, "Ca": {"a": 0.118, "b": 0.114, "c": 0.12}, "Sn": {"a": 0.139, "b": 0.135, "c": 0.136}, "Te": {"a": 0.112, "b": 0.106, "c": 0.109}}}, "structure": {"cell": {"a": 7.88, "b": 4.547, "c": 7.949, "beta": 109.26}, "sites": [["Sr", "1a", 0, 0, 0], ["Ca", "1e", 0.5, 0.5, 0], ["Sn", "1f", 0, 0.5, 0.5], ["Sn", "1g", 0.5, 0, 0.5], ["Te", "2m", 0.2555, 0, 0.7471], ["Te", "2n", 0.259, 0.5, 0.2567]], "relaxed_in": "r²SCAN+rVV10", "starting_structure": "a calculated one from the Alexandria database"}, "ground_state": {"method": "r²SCAN+rVV10", "program": "dft", "energy_above_hull_meV_per_atom": 61, "magnetic_order": "none"}, "notes_on_the_results": {"notes": ["The zone's boundary is listed only where a wave doubles the cell. The softest mode there has 52% of its kinetic energy on Te, 30% on Sn and 18% on Sr, and moves the atoms mostly along b. Sn moves furthest.", "The spectrum has no gap wider than 6 cm⁻¹."]}, "run_times": {"this_property": ["r²SCAN+rVV10 single point, 25 runs (8 atoms, 96 k-points): 22 to 37 s each on 4 vCPUs (AMD EPYC), summing to 13 min.", "r²SCAN+rVV10 single point, 53 runs (16 atoms, 48 k-points): 12 to 28 s each on 16 vCPUs, summing to 17 min.", "r²SCAN DFPT permittivity and Born charges with their ground state (8 atoms, 100 k-points, further k-points of its own for the field's response): 61 s on 16 vCPUs (AMD EPYC).", "phonopy, phonon spectrum and thermal properties from given force constants (8 atoms): 2 s on 4 vCPUs (AMD EPYC).", "phonopy, phonon density of states from given force constants (8 atoms): 2 s on 4 vCPUs (AMD EPYC).", "phonopy, phonon dispersion from given force constants (8 atoms): 2 s on 4 vCPUs (AMD EPYC).", "Together these used 5.8 vCPU-hours."]}}